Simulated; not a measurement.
{"formula": "WSe2", "space_group": "P6_3/mmc", "property": "a dopant's or impurity's charge states, levels and formation energy", "of": {"defect": "Er on W's site"}, "series": ["Guests on W's site in WSe2 (P6_3/mmc)", "Er on W's site in different crystals"], "results": {"r²SCAN+rVV10": {"method": {"name": "r²SCAN+rVV10 supercell at one k-point, searched from several starting structures in PBEsol, corrected for its size, and set against HSE06's band edges, with the energies of the states that are stable or nearly so from a larger supercell of 114 atoms at four k-points, with the 4f electrons of Er held in the core, as many as Er³⁺ has", "program": "VASP 6.6.1 for the supercells and the alignment of the band edges, and our DFT code for the host's permittivities, gap in HSE06 and competing phases, with our own scripts for the search, the relaxations and the size correction", "known_error": "As it's run here, 23 levels of single acceptors were 0.20 eV from measured ones on average, or 48% of their mean depth, and mostly too deep. It gave no value for 1 more, which may be the harder ones. The tests of the method as it's run here weren't blind: the calculation, and our rules for which values count, were refined after results on those cases had been seen, though nothing was fitted to them. With earlier builds and no larger supercell, a blind test missed our pass mark on 15 acceptors, whose depths were 0.20 eV from measured ones on average (75% of the mean depth), and mostly too large. Any level at which the 4f shell of Er gains or loses an electron is missing, and so is any charge that needs one. Formation energies were checked only for 8 interstitial 3d metals in Si, and were 0.43 eV (16%) from measured ones on average, and mostly too low.", "formation_energies": "They are VASP's, all raised by 0.08 eV, which is our DFT code's difference from it on single points at a charge of −2, each with its own elements. That is because VASP's PAW files here are lighter."}, "values": {"host_band_gap_in_HSE06_eV": 1.5, "stable_charges": [0, -1, -2, -3], "transition_levels": [{"charges": "0/-1", "above_valence_band_eV": 0.41, "below_conduction_band_eV": 1.09}, {"charges": "-1/-2", "above_valence_band_eV": 0.71, "below_conduction_band_eV": 0.79}, {"charges": "-2/-3", "above_valence_band_eV": 1.21, "below_conduction_band_eV": 0.29}], "formation_energy_with_fermi_level_at_valence_band_top_eV": {"0": -0.35, "-1": 0.06, "-2": 0.77, "-3": 1.98}, "formation_energy_with_fermi_level_in_mid_gap_eV": -0.74, "growth_for_these_energies": {"chemical_potentials_from_elements_at_0_K_eV": {"Er": 0.0, "W": 0.0}}, "unpaired_electrons_outside_4f_shells": {"0": null, "-1": null, "-2": 1, "-3": 0}, "capture_of_a_carrier": {"check_of_the_relaxation_energy": {"method": "r²SCAN+rVV10 in VASP, on its own structures, corrected for each cell's size", "in_the_first_supercell_at_one_k_point_eV": 0.04, "in_114_atoms_with_four_k_points_eV": 0.01}, "charge_before": 0, "captures": "electron", "zero_phonon_line_eV": 1.09, "relaxation_energy_eV": 0.04, "mean_phonon_energy_meV": null, "huang_rhys_factor": null, "classical_barrier_to_nonradiative_capture_eV": null, "emission_peak_if_radiative_eV": 1.06, "emission_width_at_300_K_eV": 0.1}}, "bader_charges": {"method": "Bader's partition of r²SCAN+rVV10's density in our DFT code, on VASP's structures and spins, in units of e. They are usually much smaller than formal charges.", "by_the_cell's_charge": {"0": {"guest": 1.62, "atom_that_it_replaces": 1.17, "nearest_neighbours": [{"element": "Se", "count": 6, "mean_charge": -0.7, "in_the_perfect_crystal": -0.59}]}, "−1": {"guest": 1.6, "atom_that_it_replaces": 1.17, "nearest_neighbours": [{"element": "Se", "count": 6, "mean_charge": -0.72, "in_the_perfect_crystal": -0.59}]}, "−2": {"guest": 1.57, "atom_that_it_replaces": 1.17, "nearest_neighbours": [{"element": "Se", "count": 6, "mean_charge": -0.75, "in_the_perfect_crystal": -0.59}]}, "−3": {"guest": 1.55, "atom_that_it_replaces": 1.17, "nearest_neighbours": [{"element": "Se", "count": 6, "mean_charge": -0.78, "in_the_perfect_crystal": -0.59}]}}}, "second_code": {"method": "Our DFT code repeated the stable states in r²SCAN+rVV10 as single points on VASP's structures and spins, with its own PAW files and its own energies of the elements. It then searched each for a lower electronic state, with the spin free and the atoms held. The structures, the band edges, any change in a larger supercell and any hydrogen-like estimate are taken from the first calculation, so those aren't checked.", "levels_above_valence_band": {"(0/−1)": {"VASP_eV": 0.41, "dft_eV": 0.42, "difference_as_percent_of_the_gap": 0.8}, "(−1/−2)": {"VASP_eV": 0.71, "dft_eV": 0.72, "difference_as_percent_of_the_gap": 0.5}, "(−2/−3)": {"VASP_eV": 1.21, "dft_eV": 1.22, "difference_as_percent_of_the_gap": 0.4}}, "formation_energy_from_the_elements_in_mid_gap": {"VASP_eV": -0.82, "dft_eV": -0.74, "difference_as_percent": 10.0}, "search_by_charge": {"0": "It found no state more than 0.05 eV lower.", "−1": "It found no state more than 0.05 eV lower.", "−2": "It found no state more than 0.05 eV lower.", "−3": "It found no state more than 0.05 eV lower."}}, "g0w0": {"method": "Our DFT code ran G₀W₀ from r²SCAN, without spin–orbit coupling, on the host's own cell, with a k-mesh of 5×5×2, and on the defect's closed shells, with the supercell's 54 sites and one k-point. A closed shell's quasiparticle gives the level with the atoms held, and our own code corrects that for the cell's size, taking its charge as a point. It also adds the change that treating the layers as dielectric slabs makes to r²SCAN+rVV10's level in that cell. VASP's energy of the relaxation that follows is added where an electron leaves, and subtracted where one arrives. A level that takes several electrons at once is the mean of its steps. These levels weren't converged in the cell's size or checked against measurements, and a d or f level can depend strongly on the functional from which G₀W₀ starts.", "host's_gap_eV": 1.48, "levels": {"(−2/−3)": {"r²SCAN+rVV10's_level_as_percent_of_HSE06's_gap": 81, "G₀W₀'s_level_above_its_valence_band_eV": 1.29, "as_percent_of_its_gap": 87, "steps": [{"from_charge": -3, "to_charge": -2, "G₀W₀'s_level_with_the_atoms_held_eV": 1.26, "r²SCAN+rVV10's_relaxation_energy_eV": 0.02, "change_in_a_larger_supercell_eV": 0.01}]}}}}, "HSE06": {"method": {"name": "HSE06 supercell at one k-point, with the atoms relaxed from where r²SCAN+rVV10 left them after a search in PBEsol, and corrected for its size, with r²SCAN+rVV10's changes of energy in a larger supercell of 114 atoms at four k-points, with the 4f electrons of Er held in the core, as many as Er³⁺ has", "program": "Our DFT code, after the semilocal runs in VASP 6.6.1, with our own scripts for the search, the relaxations and the size correction", "known_error": "As it's run here, 22 levels of single acceptors were 0.12 eV from measured ones on average, or 29% of their mean depth. It gave no value for 2 more, which may be the harder ones. The tests of the method as it's run here weren't blind: the calculation, and our rules for which values count, were refined after results on those cases had been seen, though nothing was fitted to them. Any level at which the 4f shell of Er gains or loses an electron is missing, and so is any charge that needs one."}, "values": {"host_band_gap_eV": 1.51, "stable_charges": [0, -1, -2, -3], "transition_levels": [{"charges": "0/-1", "above_valence_band_eV": 0.36, "below_conduction_band_eV": 1.15}, {"charges": "-1/-2", "above_valence_band_eV": 0.66, "below_conduction_band_eV": 0.86}, {"charges": "-2/-3", "above_valence_band_eV": 1.14, "below_conduction_band_eV": 0.37}], "capture_of_a_carrier": {"check_of_the_relaxation_energy": {"method": "r²SCAN+rVV10 in VASP, on its own structures, corrected for each cell's size", "in_the_first_supercell_at_one_k_point_eV": 0.04, "in_114_atoms_with_four_k_points_eV": 0.01}, "charge_before": 0, "captures": "electron", "zero_phonon_line_eV": 1.15, "relaxation_energy_eV": 0.02, "mean_phonon_energy_meV": null, "huang_rhys_factor": null, "classical_barrier_to_nonradiative_capture_eV": null, "emission_peak_if_radiative_eV": 1.13, "emission_width_at_300_K_eV": 0.08}}}, "DD-RSH-CAM": {"method": {"name": "DD-RSH-CAM supercell at one k-point, with the atoms relaxed from where r²SCAN+rVV10 left them after a search in PBEsol, and corrected for its size, with r²SCAN+rVV10's changes of energy in a larger supercell of 114 atoms at four k-points, with the 4f electrons of Er held in the core, as many as Er³⁺ has", "program": "Our DFT code, after the semilocal runs in VASP 6.6.1, with our own scripts for the search, the relaxations and the size correction", "known_error": "As it's run here, 20 levels of single acceptors were 0.53 eV from measured ones on average, or 122% of their mean depth, and mostly too deep. We count that as a miss. It gave no value for 4 more, which may be the harder ones. The tests of the method as it's run here weren't blind: the calculation, and our rules for which values count, were refined after results on those cases had been seen, though nothing was fitted to them. Any level at which the 4f shell of Er gains or loses an electron is missing, and so is any charge that needs one."}, "values": {"host_band_gap_eV": 1.51, "stable_charges": [0, -1, -2, -3], "transition_levels": [{"charges": "0/-1", "above_valence_band_eV": 0.38, "below_conduction_band_eV": 1.12}, {"charges": "-1/-2", "above_valence_band_eV": 0.69, "below_conduction_band_eV": 0.82}, {"charges": "-2/-3", "above_valence_band_eV": 1.17, "below_conduction_band_eV": 0.34}], "capture_of_a_carrier": {"check_of_the_relaxation_energy": {"method": "r²SCAN+rVV10 in VASP, on its own structures, corrected for each cell's size", "in_the_first_supercell_at_one_k_point_eV": 0.04, "in_114_atoms_with_four_k_points_eV": 0.01}, "charge_before": 0, "captures": "electron", "zero_phonon_line_eV": 1.12, "relaxation_energy_eV": 0.02, "mean_phonon_energy_meV": null, "huang_rhys_factor": null, "classical_barrier_to_nonradiative_capture_eV": null, "emission_peak_if_radiative_eV": 1.1, "emission_width_at_300_K_eV": 0.08}}}}, "formation_energy_from_the_elements_in_mid_gap": {"about": "The guest comes from its element at 0 K, and any atom that it replaces returns to its own, so no compound limits their chemical potentials. The Fermi level is in the middle of HSE06's gap, and each method has its own lowest charge there. The elements have r²SCAN's structures and magnetic orders in each method, but for weak moments and moves worth under 0.05 eV, and any change that r²SCAN found in a larger supercell is added in each. Unless it's noted otherwise, the r²SCAN and rev-vdW-DF2 values are VASP's, shifted by our DFT code's difference from it on single points in r²SCAN. The HSE06 value comes from the same code and supercells as its levels, with no dispersion forces. The rev-vdW-DF2 value comes from single points in VASP on r²SCAN's structures and spins, at each charge within 0.5 eV of the lowest in r²SCAN. HSE06's and rev-vdW-DF2's formation energies haven't been checked against measurements. HSE06's value rests on elemental W, and a hybrid is poorly suited to a metal with partly filled d bands. The 4f electrons of Er are held in the core, in the metal too, which may move all these values alike by some tenths of an eV.", "r²SCAN+rVV10": {"program": "VASP, shifted towards our DFT code", "charge": -2, "energy_eV": -0.74}, "HSE06": {"program": "our DFT code", "charge": -2, "energy_eV": -0.49, "by_charge_with_fermi_level_at_valence_band_top_eV": {"0": 0.01, "−1": 0.37, "−2": 1.03, "−3": 2.17}}, "rev-vdW-DF2": {"program": "VASP, shifted towards our DFT code", "charge": -2, "energy_eV": -0.42}, "agreement": {"on_the_sign": "they agree", "spread_eV": 0.32, "spread_as_percent_of_the_mean_size": 58}}, "explaining_quantities": {"about": "These are for the first supercell, and the charges that came out stable, except those whose energy is only an estimate. Each functional relaxes from the last one's structure, and stops once it's predicted to gain under 8 meV more (16 in r²SCAN, after its first step), so distances may be a few hundredths of an Å off its own minimum, or still the last one's. One k-point can split bonds that should be equal, by as much as 6% for a soft centre in a narrow gap, and so a splitting of that size doesn't show a real distortion. A guest's move off its site may be false too. Orbitals are Kohn–Sham ones at the supercell's one k-point, which misses the band edges, and count from that functional's own valence-band top with no correction for the cell's charge, so they aren't transition levels. The nearest atoms needn't all be bonded.", "host_band_edges_on_r²SCAN+rVV10's_structure_with_the_mean_potentials_aligned": {"r²SCAN+rVV10": {"valence_band_top_eV": 0.0, "conduction_band_bottom_eV": 1.12}, "HSE06": {"valence_band_top_eV": -0.2, "conduction_band_bottom_eV": 1.3}}, "host_static_permittivity_in_r²SCAN_principal_values": [6.3, 14.6, 14.6], "r²SCAN+rVV10": {"moments_and_shares": "within VASP's atomic spheres", "nearest_atoms_of_the_replaced_atom_Å": {"Se": [2.52, 2.52, 2.53, 2.53, 2.53, 2.53]}, "by_charge": {"0": {"is_settled": false, "no_atom_moved_in_this_functional": true, "nearest_atoms_Å": {"Se": [2.67, 2.67, 2.69, 2.69, 2.69, 2.69]}, "guest_off_its_site_Å": 0.02, "largest_move_of_a_host_atom_Å": 0.2, "the_cell's_moment_μB": 1, "moment_on_the_guest_μB": 0.07, "highest_filled_orbital": {"eV": -0.21, "percent_on_the_guest": 4}, "lowest_empty_orbital": {"eV": 0.05, "percent_on_the_guest": 9}}, "-1": {"is_settled": false, "no_atom_moved_in_this_functional": true, "nearest_atoms_Å": {"Se": [2.67, 2.67, 2.69, 2.69, 2.69, 2.69]}, "guest_off_its_site_Å": 0.01, "largest_move_of_a_host_atom_Å": 0.18, "the_cell's_moment_μB": 2, "moment_on_the_guest_μB": 0.15, "highest_filled_orbital": {"eV": 0.14, "percent_on_the_guest": 9}, "lowest_empty_orbital": {"eV": 0.46, "percent_on_the_guest": 8}}, "-2": {"no_atom_moved_in_this_functional": true, "nearest_atoms_Å": {"Se": [2.67, 2.67, 2.68, 2.68, 2.68, 2.69]}, "guest_off_its_site_Å": 0.01, "largest_move_of_a_host_atom_Å": 0.17, "the_cell's_moment_μB": 1, "moment_on_the_guest_μB": 0.08, "highest_filled_orbital": {"eV": 0.53, "percent_on_the_guest": 10}, "lowest_empty_orbital": {"eV": 0.77, "percent_on_the_guest": 10}}, "-3": {"no_atom_moved_in_this_functional": true, "nearest_atoms_Å": {"Se": [2.66, 2.67, 2.68, 2.68, 2.69, 2.69]}, "guest_off_its_site_Å": 0.01, "largest_move_of_a_host_atom_Å": 0.16, "the_cell's_moment_μB": 0, "highest_filled_orbital": {"eV": 0.86, "percent_on_the_guest": 10}, "lowest_empty_orbital": {"eV": 1.45, "percent_on_the_guest": 0}}}}, "HSE06": {"moments_and_shares": "Hirshfeld's and Voronoi's, in our DFT code", "nearest_atoms_of_the_replaced_atom_Å": {"Se": [2.52, 2.52, 2.52, 2.52, 2.52, 2.52]}, "by_charge": {"0": {"nearest_atoms_Å": {"Se": [2.68, 2.68, 2.69, 2.69, 2.69, 2.69]}, "guest_off_its_site_Å": 0.02, "largest_move_of_a_host_atom_Å": 0.2, "the_cell's_moment_μB": 1, "moment_on_the_guest_μB": 0.08, "highest_filled_orbital": {"eV": -0.32, "percent_on_the_guest": 2}, "lowest_empty_orbital": {"eV": 0.44, "percent_on_the_guest": 8}}, "-1": {"no_atom_moved_in_this_functional": true, "nearest_atoms_Å": {"Se": [2.67, 2.67, 2.68, 2.68, 2.69, 2.69]}, "guest_off_its_site_Å": 0.01, "largest_move_of_a_host_atom_Å": 0.18, "the_cell's_moment_μB": 2, "moment_on_the_guest_μB": 0.16, "highest_filled_orbital": {"eV": 0.11, "percent_on_the_guest": 7}, "lowest_empty_orbital": {"eV": 0.84, "percent_on_the_guest": 7}}, "-2": {"nearest_atoms_Å": {"Se": [2.68, 2.68, 2.68, 2.68, 2.68, 2.68], "W": [3.34, 3.34]}, "guest_off_its_site_Å": 0.01, "largest_move_of_a_host_atom_Å": 0.18, "the_cell's_moment_μB": 1, "moment_on_the_guest_μB": 0.09, "highest_filled_orbital": {"eV": 0.54, "percent_on_the_guest": 8}, "lowest_empty_orbital": {"eV": 1.16, "percent_on_the_guest": 8}}, "-3": {"nearest_atoms_Å": {"Se": [2.67, 2.67, 2.68, 2.68, 2.69, 2.69], "W": [3.33]}, "guest_off_its_site_Å": 0.01, "largest_move_of_a_host_atom_Å": 0.16, "the_cell's_moment_μB": 0, "highest_filled_orbital": {"eV": 0.91, "percent_on_the_guest": 8}, "lowest_empty_orbital": {"eV": 1.85, "percent_on_the_guest": 0}}}}, "DD-RSH-CAM": {"moments_and_shares": "Hirshfeld's and Voronoi's, in our DFT code", "nearest_atoms_of_the_replaced_atom_Å": {"Se": [2.52, 2.52, 2.52, 2.52, 2.52, 2.52]}, "by_charge": {"0": {"nearest_atoms_Å": {"Se": [2.69, 2.69, 2.7, 2.7, 2.7, 2.7]}, "guest_off_its_site_Å": 0.02, "largest_move_of_a_host_atom_Å": 0.21, "the_cell's_moment_μB": 1, "moment_on_the_guest_μB": 0.08, "highest_filled_orbital": {"eV": -0.29, "percent_on_the_guest": 2}, "lowest_empty_orbital": {"eV": 0.46, "percent_on_the_guest": 8}}, "-1": {"nearest_atoms_Å": {"Se": [2.68, 2.68, 2.7, 2.7, 2.7, 2.7]}, "guest_off_its_site_Å": 0.01, "largest_move_of_a_host_atom_Å": 0.19, "the_cell's_moment_μB": 2, "moment_on_the_guest_μB": 0.16, "highest_filled_orbital": {"eV": 0.12, "percent_on_the_guest": 7}, "lowest_empty_orbital": {"eV": 0.86, "percent_on_the_guest": 7}}, "-2": {"nearest_atoms_Å": {"Se": [2.69, 2.69, 2.69, 2.69, 2.69, 2.69], "W": [3.35, 3.35]}, "guest_off_its_site_Å": 0.01, "largest_move_of_a_host_atom_Å": 0.19, "the_cell's_moment_μB": 1, "moment_on_the_guest_μB": 0.09, "highest_filled_orbital": {"eV": 0.53, "percent_on_the_guest": 8}, "lowest_empty_orbital": {"eV": 1.15, "percent_on_the_guest": 8}}, "-3": {"nearest_atoms_Å": {"Se": [2.68, 2.68, 2.69, 2.69, 2.69, 2.7], "W": [3.33, 3.34, 3.34]}, "guest_off_its_site_Å": 0.01, "largest_move_of_a_host_atom_Å": 0.17, "the_cell's_moment_μB": 0, "highest_filled_orbital": {"eV": 0.88, "percent_on_the_guest": 8}, "lowest_empty_orbital": {"eV": 1.87, "percent_on_the_guest": 0}}}}}, "structure": {"host": {"relaxed_in": "r²SCAN+rVV10", "relaxed_by": "our DFT code", "cell": {"a": 3.3, "c": 13.151}, "sites": [["W", "2c", "1/3", "2/3", 0.25], ["Se", "4f", "1/3", "2/3", 0.6234]], "starting_structure": "a measured one from the Crystallography Open Database"}, "defect_in_r²SCAN+rVV10": {"supercell_vectors_Å": [[9.9, 0.0, 0.0], [4.95, 8.574, 0.0], [0.0, 0.0, 13.151]], "the_16_nearest_atoms_from_the_guest_by_charge_Å": {"0, not settled": [["Se", -1.78, -1.03, 1.7], ["Se", -1.78, -1.02, -1.71], ["Se", 1.8, -1.05, 1.7], ["Se", 1.8, -1.04, -1.71], ["Se", -0.01, 2.09, 1.7], ["Se", -0.01, 2.08, -1.71], ["W", -3.37, -0.02, -0.01], ["W", -1.71, -2.9, -0.01], ["W", 3.37, -0.05, -0.01], ["W", 1.63, 2.96, -0.01], ["W", -1.68, 2.97, -0.01], ["W", 1.74, -2.94, -0.01], ["Se", 3.28, 1.9, 1.62], ["Se", 0.01, -3.78, 1.63], ["Se", 0.01, -3.78, -1.65], ["Se", 3.28, 1.9, -1.64]], "-1, not settled": [["Se", -1.77, -1.02, -1.72], ["Se", -1.77, -1.02, 1.72], ["Se", 1.79, -1.04, 1.72], ["Se", 1.79, -1.04, -1.72], ["Se", 0.0, 2.07, 1.72], ["Se", 0.0, 2.08, -1.72], ["W", -1.71, -2.9, 0.0], ["W", -3.37, -0.03, 0.0], ["W", 3.38, -0.07, 0.0], ["W", 1.63, 2.97, 0.0], ["W", 1.71, -2.92, 0.0], ["W", -1.67, 2.95, 0.0], ["Se", 3.27, 1.89, 1.62], ["Se", 3.27, 1.89, -1.62], ["Se", 0.0, -3.8, -1.64], ["Se", -3.29, 1.9, 1.64]], "-2": [["Se", -1.77, -1.02, 1.72], ["Se", -1.77, -1.01, -1.73], ["Se", 1.79, -1.01, -1.72], ["Se", 1.79, -1.01, 1.72], ["Se", 0.01, 2.06, 1.72], ["Se", 0.01, 2.06, -1.72], ["W", -1.7, -2.89, -0.01], ["W", -3.35, -0.01, 0.0], ["W", 3.35, 0.0, 0.0], ["W", 1.73, -2.88, 0.0], ["W", 1.66, 2.92, 0.0], ["W", -1.64, 2.94, 0.0], ["Se", 0.02, -3.77, 1.64], ["Se", 0.02, -3.77, -1.64], ["Se", -3.27, 1.92, 1.64], ["Se", -3.27, 1.92, -1.65]], "-3": [["Se", -1.75, -1.01, 1.73], ["Se", -1.75, -1.01, -1.74], ["Se", 1.78, -1.0, 1.73], ["Se", 1.78, -1.01, -1.74], ["Se", 0.02, 2.05, 1.73], ["Se", 0.02, 2.06, -1.73], ["W", 1.7, -2.87, 0.0], ["W", -1.63, 2.91, 0.0], ["W", -1.69, -2.89, 0.0], ["W", -3.35, -0.01, 0.0], ["W", 3.36, -0.03, 0.0], ["W", 1.65, 2.93, 0.0], ["Se", 0.02, -3.79, -1.64], ["Se", 0.02, -3.79, 1.64], ["Se", -3.28, 1.92, 1.64], ["Se", -3.28, 1.92, -1.65]]}}}, "notes": {"on all the methods": ["Charges from +1 to −3 were calculated, in a supercell of 54 atoms whose images lie 9.9 Å apart. There, at one mean-value k-point, away from Γ, VASP relaxed 41 defect structures with PBEsol, and then, with r²SCAN+rVV10, the best at each charge that the defect held. A relaxation stops, often at its first step in the second functional, once it is predicted to gain under 4 meV more in the first or 8 meV in the second (16 after its first step), and that gain is counted. One that runs out of steps may have up to 50 meV left. The size correction (after Kumagai and Oba) uses a static permittivity of 6.4 to 14.6 by axis. That correction takes the crystal as uniform, and served for the search's comparisons of sites, structures and spins in PBEsol and r²SCAN+rVV10, and for relaxation energies. For the formation energies and levels it was then replaced, in each functional and supercell, by a like correction for a Gaussian charge in a stack of dielectric slabs, one for each layer, with 0.7 Å of vacuum between them and the same overall permittivities. That includes a dipole across the nearest gap between layers, whose size was matched to the far atoms' potentials. None of the tests against measurements used the slabs. Of the structures in PBEsol, 20 began from random distortions, at charges of +1, 0, −1, −2 and −3. Where PBEsol left other forms near the best there, the lowest few were relaxed in r²SCAN+rVV10 too. That stage found no clearly lower state that is counted.", "This Er has its usual valence at a charge of −1, so at −3 the last electrons may be trapped on the host's atoms beside it.", "Only the nearest neighbours are listed, so longer bonds may be left out.", "Every value leaves out spin–orbit coupling, which in r²SCAN+rVV10 narrows the host's gap by 0.08 eV (7%).", "The host was relaxed with its symmetry kept. On a coarser k-mesh that both codes took, VASP's gap with the supercell's PAW files differs from our DFT code's in HSE06 by +0.019 eV (+1.3%), and in DD-RSH-CAM by +0.040 eV (+2.7%).", "DD-RSH-CAM's share of exact exchange comes from the electronic permittivity in r²SCAN, and wasn't made self-consistent. Fitted to the screening in the random-phase approximation on r²SCAN's bands, its inverse range is 1.36 Å⁻¹.", "The search can still miss a lower structure. In 91 settled defects of a random sample, twelve further random starting structures at each charge that they held lowered the least energy at some Fermi level by over 0.1 eV in 11, in r²SCAN's first supercell. The median of those falls was 0.4 eV (17% of the gap), and the largest 1.9 eV. Counting unstable charges too, 27 of 424 states fell by over 0.1 eV. This record's values include no such further random structures.", "To scale any error here, 0.1 eV is 6.7% of this crystal's gap in HSE06. The tests and other runs of ours that the methods' notes cite mostly used earlier builds of the programs."], "on r²SCAN+rVV10": ["Aligned by the mean electrostatic potential, HSE06's valence-band top lies 0.20 eV below r²SCAN+rVV10's, and its conduction-band bottom 0.18 eV above r²SCAN+rVV10's, whose gap is 1.12 eV with the supercell's settings. Unless it is said below, a deep level stays put while those edges move, so its depth changes by that edge's shift.", "With r²SCAN+rVV10, VASP also relaxed the states that are stable or nearly so in a larger supercell, of 114 atoms whose images lie 14.4 Å apart, and corrected them likewise. That changed their energies by −0.26 eV at 0, −0.18 eV at −1, −0.23 eV at −2 and −0.22 eV at −3. In that cell they and the perfect crystal were last relaxed with four k-points in place of one, which by itself changed their energies by up to 0.02 eV. One more state was run in that cell, but at a charge of +1, a filled level lies too near an empty one there to be sure that it holds its electrons, so its energy is less sure. The results include those changes, while the structures and the relaxation that follows a capture are the first cell's. Any other charge takes the change of the nearest one that was repeated. Counting from the valence-band top, the first cell alone gave (0/−1) at 0.33 eV; (−1/−2) at 0.76 eV; (−2/−3) at 1.20 eV. A still larger cell might move the formation energy by up to as much again, either way.", "No positive state was found to be stable in the gap (though the crossing (+1/0) lies only 0.08 eV inside the valence band).", "At a charge of −1, with two unpaired electrons and 80% of the atoms' spin on five W and one Er, it has 6 Se at 2.68 Å, where W had 6 Se at 2.53 Å. At a charge of 0, with one unpaired electron and 59% of the atoms' spin on two W, it has 6 Se at 2.68 Å, where W had 6 Se at 2.53 Å. At a charge of −2, with one unpaired electron and 74% of the atoms' spin on four W and one Er, it has 6 Se at 2.68 Å, where W had 6 Se at 2.53 Å. At a charge of −3, it has 6 Se at 2.66 to 2.69 Å, where W had 6 Se at 2.53 Å.", "At a charge of 0 the defect can capture an electron from the conduction-band bottom, which frees 1.09 eV. The atoms then move, by 1.1 amu^½ Å in mass-weighted distance, and give 0.04 eV to phonons, so the emission peaks at 1.06 eV. They relax too little within the cell for the phonons' energy to be told from noise, but by a classical estimate the band is 0.10 eV wide at half its height at 300 K. As it came, that energy is 21 meV, for a Huang–Rhys factor of 1.6, which is only for information. The two states' parabolas cross 8.0 eV up, which is the classical barrier to capture without light. Any error in HSE06's gap passes into these energies. This isn't the light of a transition within Er's own d or f shells, which wasn't calculated. With so little relaxation the barrier can't be told from noise either. In our tests of an earlier version of this method in GaN, emission peaks were 0.15 to 0.9 eV too low, or 4 to 26% of its gap.", "Each layer's mean position in its plane was held, since in a supercell one defect can make whole layers slide, as it couldn't in a large crystal. The spin isn't settled, since in the first supercell, with three unpaired electrons the charge of 0 lies only about 0.04 eV higher than with one; and with no unpaired electrons the charge of −1 lies only about 0.05 eV higher than with two. The 4f electrons of Er are held in the core, so any band edge, level or trapping that they would bring is left out. That near the conduction-band bottom, and at so high a charge, (−2/−3) may not lie in the gap at all, given the error of the correction for the cell's size.", "The formation energies count from the elements at 0 K, and not from a real growth, since a compound that limits that is held out so that predictions can be checked on it. So they don't tell how readily the defect forms, and may be below zero."], "on HSE06": ["Our DFT code then relaxed the perfect cell and seven of the defect's structures in HSE06, on the same lattice but without dispersion forces. The perfect cell's atoms moved by up to 0.01 Å, which gained 0.03 eV, and the defect's structures were given the same moves beforehand. The valence-band top and the gap of 1.51 eV are HSE06's by our DFT code for the crystal's own cell, whose atoms were relaxed likewise, but on a k-mesh and with its symmetry kept. That widened the gap by 0.01 eV.", "At each structure's end our DFT code searched for a lower electronic state, with the net spin free. The atoms were held in that search, so it can miss a state that is lower only once they have moved. For the states that count it found none more than 0.03 eV lower.", "With r²SCAN+rVV10, VASP also relaxed the states that are stable or nearly so in a larger supercell, of 114 atoms whose images lie 14.4 Å apart, and corrected them likewise. That changed their energies by −0.26 eV at 0, −0.18 eV at −1, −0.23 eV at −2 and −0.22 eV at −3. In that cell they and the perfect crystal were last relaxed with four k-points in place of one, which by itself changed their energies by up to 0.02 eV. One more state was run in that cell, but at a charge of +1, a filled level lies too near an empty one there to be sure that it holds its electrons, so its energy is less sure. HSE06 wasn't run in that cell, and its energies at those charges are given the same changes. Any other charge takes the change of the nearest one that was repeated.", "As the Fermi level rises through the gap, the defect's charge goes from 0 to −1, then −2, then −3. (0/−1) lies 0.36 eV above the valence-band top and 1.15 eV below the conduction-band bottom. (−1/−2) lies 0.66 eV above the valence-band top and 0.86 eV below the conduction-band bottom. (−2/−3) lies 1.14 eV above the valence-band top and 0.37 eV below the conduction-band bottom. No positive state was found to be stable in the gap (though the crossing (+1/0) lies only 0.18 eV inside the valence band).", "Counting from the valence-band top, the study from r²SCAN+rVV10's energies, in HSE06's gap of 1.50 eV on r²SCAN's structure, has (0/−1) at 0.41 eV; (−1/−2) at 0.71 eV; (−2/−3) at 1.21 eV.", "At a charge of −1, with two unpaired electrons and 70% of the atoms' spin on five W and one Er, it has 6 Se at 2.68 Å, where W had 6 Se at 2.52 Å. At a charge of 0, with one unpaired electron and 83% of the atoms' spin on six W, it has 6 Se at 2.69 Å, where W had 6 Se at 2.52 Å. At a charge of −2, with one unpaired electron and 54% of the atoms' spin on three W, it has 6 Se at 2.68 Å, where W had 6 Se at 2.52 Å. At a charge of −3, it has 6 Se at 2.68 Å, where W had 6 Se at 2.52 Å.", "The defect's own relaxation in HSE06 gained 0.03 eV at +1, 0.01 eV at 0, 0.00 eV at −1, 0.01 eV at −2 and 0.01 eV at −3.", "At a charge of 0 the defect can capture an electron from the conduction-band bottom, which frees 1.15 eV. The atoms then move, by 1.1 amu^½ Å in mass-weighted distance, and give 0.02 eV to phonons, so the emission peaks at 1.13 eV. They relax too little within the cell for the phonons' energy to be told from noise, but by a classical estimate the band is 0.08 eV wide at half its height at 300 K. As it came, that energy is 19 meV, for a Huang–Rhys factor of 1.3, which is only for information. The two states' parabolas cross 13.4 eV up, which is the classical barrier to capture without light. Any error in HSE06's gap passes into these energies. This isn't the light of a transition within Er's own d or f shells, which wasn't calculated. With so little relaxation the barrier can't be told from noise either. This hybrid's light, as it's calculated here, wasn't checked against measurement.", "Each layer's mean position in its plane was held, since in a supercell one defect can make whole layers slide, as it couldn't in a large crystal. The 4f electrons of Er are held in the core, so any band edge, level or trapping that they would bring is left out."], "on DD-RSH-CAM": ["Our DFT code then relaxed the perfect cell and seven of the defect's structures in DD-RSH-CAM, on the same lattice but without dispersion forces. The perfect cell's atoms moved by up to 0.01 Å, which gained 0.02 eV, and the defect's structures were given the same moves beforehand. The valence-band top and the gap of 1.51 eV are DD-RSH-CAM's by our DFT code for the crystal's own cell, whose atoms were relaxed likewise, but on a k-mesh and with its symmetry kept. That widened the gap by 0.01 eV. DD-RSH-CAM's share of exact exchange falls from 100% at short range to 8% at long range, which is the inverse of the crystal's electronic permittivity, and is half way between at 0.4 Å. Where a band edge is made of d levels whose shell isn't full, DD-RSH-CAM's gap can be far too wide: by 1 to 3 eV in the monoxides from MnO to NiO (Liu et al., 2020, J. Phys.: Condens. Matter 32, 015502). In our tests it is 0.7 eV too wide in TiO₂, whose shell is empty, and in LiCoO₂, whose cobalt has no moment, it is 6.5 eV where HSE06 gives 4.2.", "At each structure's end our DFT code searched for a lower electronic state, with the net spin free. The atoms were held in that search, so it can miss a state that is lower only once they have moved. For the states that count it found none more than 0.03 eV lower.", "With r²SCAN+rVV10, VASP also relaxed the states that are stable or nearly so in a larger supercell, of 114 atoms whose images lie 14.4 Å apart, and corrected them likewise. That changed their energies by −0.26 eV at 0, −0.18 eV at −1, −0.23 eV at −2 and −0.22 eV at −3. In that cell they and the perfect crystal were last relaxed with four k-points in place of one, which by itself changed their energies by up to 0.02 eV. One more state was run in that cell, but at a charge of +1, a filled level lies too near an empty one there to be sure that it holds its electrons, so its energy is less sure. DD-RSH-CAM wasn't run in that cell, and its energies at those charges are given the same changes. Any other charge takes the change of the nearest one that was repeated.", "As the Fermi level rises through the gap, the defect's charge goes from 0 to −1, then −2, then −3. (0/−1) lies 0.38 eV above the valence-band top and 1.12 eV below the conduction-band bottom. (−1/−2) lies 0.69 eV above the valence-band top and 0.82 eV below the conduction-band bottom. (−2/−3) lies 1.17 eV above the valence-band top and 0.34 eV below the conduction-band bottom. No positive state was found to be stable in the gap (though the crossing (+1/0) lies only 0.14 eV inside the valence band).", "Counting from the valence-band top, the study from r²SCAN+rVV10's energies, in HSE06's gap of 1.5 eV, has (0/−1) at 0.41 eV; (−1/−2) at 0.71 eV; (−2/−3) at 1.21 eV. That puts (0/−1) 1.09 eV, (−1/−2) 0.79 eV and (−2/−3) 0.29 eV below HSE06's conduction-band bottom.", "At a charge of −1, with two unpaired electrons and 71% of the atoms' spin on five W and one Er, it has 6 Se at 2.70 Å, where W had 6 Se at 2.52 Å. At a charge of 0, with one unpaired electron and 83% of the atoms' spin on six W, it has 6 Se at 2.70 Å, where W had 6 Se at 2.52 Å. At a charge of −2, with one unpaired electron and 69% of the atoms' spin on four W and one Er, it has 6 Se at 2.69 Å, where W had 6 Se at 2.52 Å. At a charge of −3, it has 6 Se at 2.69 Å, where W had 6 Se at 2.52 Å.", "The defect's own relaxation in DD-RSH-CAM gained 0.03 eV at +1, 0.02 eV at 0, 0.01 eV at −1, 0.01 eV at −2 and 0.01 eV at −3.", "At a charge of 0 the defect can capture an electron from the conduction-band bottom, which frees 1.12 eV. The atoms then move, by 1.0 amu^½ Å in mass-weighted distance, and give 0.02 eV to phonons, so the emission peaks at 1.10 eV. They relax too little within the cell for the phonons' energy to be told from noise, but by a classical estimate the band is 0.08 eV wide at half its height at 300 K. As it came, that energy is 19 meV, for a Huang–Rhys factor of 1.3, which is only for information. The two states' parabolas cross 12.6 eV up, which is the classical barrier to capture without light. Any error in DD-RSH-CAM's gap passes into these energies. This isn't the light of a transition within Er's own d or f shells, which wasn't calculated. With so little relaxation the barrier can't be told from noise either. This hybrid's light, as it's calculated here, wasn't checked against measurement.", "Each layer's mean position in its plane was held, since in a supercell one defect can make whole layers slide, as it couldn't in a large crystal. The 4f electrons of Er are held in the core, so any band edge, level or trapping that they would bring is left out."]}, "run_times": ["HSE06 single point, with a search for lower states, in our DFT code, 2 runs (54 atoms): 395 to 971 s each on 8 vCPUs (AMD EPYC).", "HSE06 relaxation, with a search for lower states, in our DFT code, 8 runs (54 atoms): 322 to 4,206 s each on 8 vCPUs (AMD EPYC, Intel Xeon).", "HSE06 band edges of the host in our DFT code, 2 runs (6 atoms): 21 to 25 s each on 16 vCPUs (AMD EPYC, Intel Xeon).", "HSE06 relaxation of the host's own cell in our DFT code (6 atoms): 26 s on 8 vCPUs (Intel Xeon).", "DD-RSH-CAM single point, with a search for lower states, in our DFT code, 2 runs (54 atoms): 642 to 1,055 s each on 8 vCPUs (AMD EPYC, Intel Xeon).", "DD-RSH-CAM relaxation, with a search for lower states, in our DFT code, 8 runs (54 atoms): 293 to 4,872 s each on 8 vCPUs (AMD EPYC, Intel Xeon).", "DD-RSH-CAM band edges of the host in our DFT code, 2 runs (6 atoms): 29 to 51 s each on 16 vCPUs (AMD EPYC, Intel Xeon).", "DD-RSH-CAM relaxation of the host's own cell in our DFT code (6 atoms): 17 s on 8 vCPUs (Intel Xeon).", "HSE06 single point of a reference in our DFT code, 2 runs (1 to 2 atoms): 21 to 47 s each on 8 vCPUs (AMD EPYC, Intel Xeon).", "r²SCAN+rVV10 single point, with a search for lower states, in our DFT code, 5 runs (54 atoms): 101 to 238 s each on 8 vCPUs (AMD EPYC).", "r²SCAN+rVV10 single point of a reference in our DFT code, 2 runs (1 to 2 atoms): 5 to 12 s each on 8 vCPUs (AMD EPYC, Intel Xeon).", "G₀W₀ of the host in our DFT code (6 atoms): 11 s on 16 vCPUs (AMD EPYC).", "G₀W₀ of a doped supercell in our DFT code (54 atoms): 90 s on 16 vCPUs (AMD EPYC)."]}